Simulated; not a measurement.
{"formula": "In2SiF6", "space_group": "P-3m1", "property": "elastic stiffness", "method": {"name": "r²SCAN, from the stresses under small strains with the atoms relaxed, at 0 K", "program": "dft", "known_error": "In our tests of r²SCAN on semiconductors and insulators without moments, the bulk modulus was typically 6% from the measured one (167 crystals), and the shear modulus 4%, mostly too high (57)."}, "notes": ["The remaining notes are on the crystal's structure and ground state.", "The gap of a halide in r²SCAN is typically 25 to 35% too narrow, by our tests."], "caution": "Some of these results are doubtful; see the notes after them.", "structure": {"cell": {"a": 5.684, "c": 4.976}, "sites": [["In", "2d", "1/3", "2/3", 0.2963], ["Si", "1a", 0, 0, 0], ["F", "6i", 0.1419, 0.8581, 0.8057]], "relaxed_in": "r²SCAN", "starting_structure": "a calculated one from the Alexandria database"}, "values": {"bulk_modulus_GPa": null, "shear_modulus_GPa": null, "young_modulus_GPa": null, "poisson_ratio": null, "elastically_stable": null, "elastic_constants_GPa": null, "density_g_per_cm3": 4.43}, "ground_state": {"method": "r²SCAN", "program": "dft", "energy_above_hull_meV_per_atom": 19, "magnetic_order": "none"}, "notes_on_the_results": {"notes": ["A strain of about 1% moves atoms by up to 0.60 Å, and that cell ends about 4 meV per atom below the relaxed crystal. So the crystal is unstable, or only a small barrier keeps it from a lower structure, and there are no reliable elastic constants. Atoms of the site F move furthest, one of them roughly along [1−11], under the strain ε₃ = −1%, ε₄ = −0.7%, ε₅ = +1.3% (x along a and y in the plane of a and b).", "A linear fit to the stresses all the same gives, in GPa, C₁₁ = 32.7, C₁₂ = 72.7, C₁₃ = −5.9, C₃₃ = 58.8, C₄₄ = −4.0, C₁₄ = −18.9 (atoms relaxed under strains of about 1%, x along a and y in the plane of a and b). By those the crystal would be mechanically unstable, but such a fit can't show that it is. These numbers may be far off, and don't count as results.", "That fit includes the lower structure's stress, so its numbers aren't this crystal's.", "The remaining notes are on the crystal's structure and ground state.", "The crystal lies 19 meV per atom above another structure of this formula, one built by analogy with a form of In₂TiF₆, in space group Fmmm."]}, "run_times": {"this_property": ["r²SCAN relaxation in a fixed cell for the elastic constants, 4 runs (9 atoms, 150 k-points): from 9 s (7 steps) to 33 s (11 steps) on 16 vCPUs, summing to 72 s."]}}